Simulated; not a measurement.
{"formula": "La6As2P3Te", "space_group": "C2/m", "property": "plasma frequency and Fermi velocity", "method": {"name": "r²SCAN+rVV10", "program": "The DFT code and BoltzTraP2 26.3.1", "known_error": "In our tests on 28 metals, its plasma frequencies missed the measured ones by 13% in the median and were mostly too high, most of all in the magnets Fe and FeSn, at 1.7 and 2.6 times the measured."}, "notes": ["BoltzTraP2 interpolated the bands from 429 irreducible k-points. The sums over the Fermi surface are at 300 K, without spin–orbit coupling. The plasma frequency is Drude's, unscreened. All electrons are taken to have one mean free path λ, which isn't calculated. Correlations that make electrons heavier are left out."], "values": {"plasma_frequency_eV": 2.69, "rms_fermi_velocity_1e5_m_per_s": 6.12, "resistivity_times_mean_free_path_1e-16_ohm_m2": 42.5, "lowest_plasma_frequency_eV": 2.44, "highest_plasma_frequency_eV": 2.9, "resistivity_times_mean_free_path_along_best_axis_1e-16_ohm_m2": 37.2, "resistivity_times_mean_free_path_along_worst_axis_1e-16_ohm_m2": 51.7}, "structure": {"cell": {"a": 18.978, "b": 4.341, "c": 8.736, "beta": 103.45}, "sites": [["La", "4i", 0.1665, 0, 0.0857], ["La", "4i", 0.1738, 0, 0.5843], ["La", "4i", 0.4989, 0, 0.7694], ["As", "4i", 0.3338, 0, 0.1677], ["P", "2a", 0, 0, 0], ["P", "4i", 0.335, 0, 0.6671], ["Te", "2c", 0, 0, 0.5]], "relaxed_in": "r²SCAN+rVV10", "starting_structure": "a calculated one from the Alexandria database"}, "ground_state": {"method": "r²SCAN+rVV10", "program": "dft", "energy_above_hull_meV_per_atom": 4, "magnetic_order": "none"}, "notes_on_the_results": {"notes": ["The plasma frequency is 2.90 eV along b, 2.71 at 2° from the normal to the ab plane and 2.44 at 2° from a, with a root mean square of 2.69. On their own k-mesh, these sums have 0.22 states per eV and atom at the Fermi level.", "The resistivity times λ is 37.2 × 10⁻¹⁶ Ω m² along b, 41.2 at 4° from the normal to the ab plane and 51.7 at 4° from a, with a harmonic mean of 42.5."]}, "run_times": {"this_property": ["r²SCAN+rVV10 single point with band energies, 5 runs (12 atoms, 135 k-points): from 15 s (bands at 69 k-points) to 31 s (bands at 429 k-points) on 16 vCPUs (AMD EPYC), summing to 2.0 min.", "BoltzTraP2, band interpolation and Boltzmann transport, 3 runs (12 atoms, 2 bands): from 2 s (69 irreducible k-points) to 3 s (429 irreducible k-points) on 4 vCPUs (Intel Xeon), summing to 7 s.", "Together these used 33 vCPU-minutes."]}}